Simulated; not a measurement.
{"formula": "BeCdGe2As4", "space_group": "I-4", "property": "surface energy and band edges", "of": {"face": "(1 0 1)", "terminations": ["half a plane of Cd, with As at 0.58 Å beneath it as cut", "half a plane of Cd, with As at 0.71 Å beneath it as cut"]}, "method": {"name": "r²SCAN on a slab, with HSE06 for the band edges that are marked so", "program": "dft", "known_error": "We haven't tested such a face's values against measurement."}, "notes": ["The surface stress is rough: in our test on one face of a metal, it went from 0.8 to 1.9 N/m with the mesh and the thickness.", "The cut leaves half of one plane on each side, and a face that ends in a whole plane can have very different values.", "The cut breaks 5.6 Cd–As (2.59 Å), 2.8 Be–As (2.30 Å) and 2.8 Ge–As (2.47 Å) bonds per nm², for the two new faces together.", "The slab's two sides differ, so its energy and stress are their means, and any pair of numbers is in the order of the terminations.", "The slab is bare and stoichiometric. A learned potential (PET-OMat) chose its cut and starting positions, from which r²SCAN relaxed it, with its middle held. A reconstruction may have been missed."], "caution": "Some of these results are doubtful; see the notes after them.", "values": {"mean_surface_energy_J_per_m2": 0.8, "ionisation_energy_eV": null, "electron_affinity_eV": null, "mean_tensile_surface_stress_averaged_over_directions_N_per_m": 0.7, "outer_atoms_move_out_from_slab_middle_A": [{"Cd": -0.69}, {"Cd": -0.65}]}, "structure": {"cell": {"a": 5.66, "c": 11.203}, "sites": [["Be", "2a", 0, 0, 0], ["Cd", "2c", 0, 0.5, 0.25], ["Ge", "2b", 0, 0, 0.5], ["Ge", "2d", 0, 0.5, 0.75], ["As", "8g", 0.2254, 0.2497, 0.8849]], "relaxed_in": "r²SCAN", "starting_structure": "a calculated one from the Open Quantum Materials Database", "slab": {"atoms": 64, "thickness_A": 20.2, "surface_cell": {"a": 6.88, "b": 10.56, "gamma": 102.2}}}, "ground_state": {"method": "r²SCAN", "program": "dft", "energy_above_hull_meV_per_atom": 39, "magnetic_order": "none"}, "notes_on_the_results": {"notes": ["Once relaxed, the slab seems to have an electric field inside, which tilts its levels from one face to the other. So its levels are unreliable, and aren't given as values.", "Relaxing forms new As–As bonds of 2.52 Å.", "It moves As atoms by up to 1.2 Å, so the values are of a face that has rearranged, and may no longer end as it was cut.", "The slab has no gap, because its faces have states of their own or charge passes between them. Moments or a larger reconstruction could open a gap and lower the energy.", "Another cut of this face, which the learned potential puts about as low or lower, wasn't calculated to the end or failed a check.", "The remaining notes are on the crystal's structure and ground state.", "At its size, the gap in r²SCAN is typically 20 to 40% too narrow, by our tests, and can be under half the real one."]}, "run_times": {"this_property": ["The learned potential PET-OMat, first guess at the structure, which DFT may not use (8 atoms): 9 s on 4 vCPUs (AMD EPYC).", "The learned potential PET-OMat, screening and relaxations of candidate slabs, 3 runs (at most 128 atoms): from 82 s (1 face) to 6.0 min (14 faces) on 16 vCPUs (AMD EPYC), summing to 8.8 min.", "r²SCAN relaxation in a fixed cell (32 atoms, 8 k-points, cell with vacuum, 5 steps): 93 s on 4 vCPUs (Intel Xeon 6975P-C).", "r²SCAN single point, 2 runs: 16 s (8 atoms, 180 k-points) and 2.0 min (32 atoms, 15 k-points, cell with vacuum) on 4 vCPUs (Intel Xeon).", "r²SCAN relaxation in a fixed cell, 8 runs (cell with vacuum): from 53 s (48 atoms, 8 k-points, 6 steps) to 6.3 min (64 atoms, 24 k-points, 7 steps) on 16 vCPUs (AMD EPYC), summing to 17 min.", "r²SCAN single point, 25 runs: from 14 s (48 atoms, 6 k-points, cell with vacuum) to 3.4 min (64 atoms, 48 k-points, cell with vacuum) on 16 vCPUs (AMD EPYC), summing to 31 min.", "r²SCAN single point, 3 runs: from 14 s (8 atoms, 150 k-points) to 40 s (32 atoms, 6 k-points, cell with vacuum) on 4 vCPUs (AMD EPYC), summing to 69 s.", "r²SCAN single point with band energies, 3 runs (15 k-points, cell with vacuum): from 92 s (48 atoms, bands at 18 k-points) to 3.1 min (64 atoms, bands at 22 k-points) on 16 vCPUs (AMD EPYC), summing to 7.8 min.", "r²SCAN single point with band energies, 2 runs (8 atoms, bands at 1 k-point): 5 s (75 k-points) and 6 s (5×5×5 k-mesh) on 4 vCPUs (AMD EPYC).", "HSE06 single point with band energies (8 atoms, 75 k-points, bands at 3 k-points): 26 s on 16 vCPUs (AMD EPYC).", "HSE06 single point, 4 runs (6 k-points, cell with vacuum): from 1.8 min (32 atoms) to 4.3 min (48 atoms) on 16 vCPUs (AMD EPYC), summing to 12 min.", "Together these used 21 vCPU-hours.", "These runs were for 6 cuts of its faces together."]}}